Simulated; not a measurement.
{"fragment": "W(C2H5)F5", "formula": "WC2H5F5", "face": "W(110)", "about": "Part of a network of reactions for the thermal atomic layer deposition of W on itself. The slab was cut from the crystal at rev-vdW-DF2's lattice (a = 3.172 Å), and is 6.7 Å thick, with its lowest 50% of atoms held. In rev-vdW-DF2's tests of this slab with Cl, CO and an adatom, a finer k-mesh than the energies' moved an energy of adsorption by up to 0.04 eV (2.1%), a wider cell (where the site was the same) by 0.010 eV (0.5%), and more held layers by 0.02 eV (0.8%), where the percentages are of those energies' mean size.", "method": "Plane-wave PAW DFT. rev-vdW-DF2 made the structures and vibrations, from starts that learned potentials proposed, and r²SCAN+rVV10, optB88-vdW and RPBE are single points on those structures. optB88-vdW is close kin to rev-vdW-DF2, so their agreement shows little, and RPBE has no dispersion, so it binds large fragments too weakly. A star marks what is adsorbed. Each fragment is alone in its cell on a clean face, where a film that grows is crowded and rough. Energies are electronic, with no zero-point energy unless they say so. The slab is W64, with its lowest 32 atoms held, in a cell of 1.14 nm² by 25 Å, with a dipole correction. Its k-mesh is 3×3 for structures and 3×3 for energies, which are extrapolated from a Gaussian smearing of 0.2 eV. Each energy had a search for lower electronic states. rev-vdW-DF2's also tested for a magnet, and the other methods have spin only where it found one. Free molecules and solids were relaxed in rev-vdW-DF2 too, in cells and meshes of their own, and each method has one cutoff for them and the slab. Atoms count as bonded within 1.22 times the sum of their covalent radii plus 0.1 Å, and hollows of different stacking aren't told apart. Wavenumbers are with the slab held still, so by the reduced mass the stretch of a bond to one of its atoms is too low, by up to about half where that atom is much the lighter.", "search": "The learned potential PET-MAD relaxed 112 starts, which were made by docking it at random sites. It then tried 96 changes to the lowest. Another learned potential relaxed 144 more starts. DFT relaxed 5 of the proposed structures.", "known_errors": ["Against 9 binding energies of H, O and small molecules on Ru, Rh and Ir, derived from measurements, the mean absolute error was 0.33 eV (29% of the mean size) in rev-vdW-DF2, 0.49 (43%) in r²SCAN+rVV10, 0.33 (29%) in optB88-vdW and 0.29 (25%) in RPBE. In rev-vdW-DF2, all of them were too strong. RPBE's error is mostly that of NH₃ and two alkanes, which it binds too weakly or not at all. In rev-vdW-DF2, 7 differences between them of over 0.2 eV (0.61 on average) were 25% off, and 100% had the right sign. So rev-vdW-DF2 missed our pass mark (0.2 eV and 25%, with differences under 50% off and 85% right in sign). Trends between faces are barely tested. No measured case had a halogen, a precursor or a large ligand, or was on Mo or a compound.", "In all 26 whole reactions that were checked against tabulated enthalpies (of metal halides, carbonyls and RuO₄), all four methods put the way from the gaseous precursor to the film too far uphill, by a mean 1.6 to 1.9 eV a molecule (47% to 57% of the mean size). Their spread doesn't show this error, and how it's shared among the steps is unknown.", "A random 75 early fragments were searched again, about three times as hard and from another seed. In rev-vdW-DF2 that found a state over 0.1 eV lower (3% of a mean formation energy) in 6 of them, by at most 0.8 eV. The larger ones among them had had about 50 to 65 starts on PET-MAD, where later ones have 112."], "first_starts_that_became_something_else_on_PET-MAD": {"W(C2H5)F4* + F*": 43, "W(C2H5)F3* + 2 F*": 29, "WF5* + C2H5*": 1}, "run_times": ["a search for a fragment's poses with the learned potential PET-MAD (77 atoms): 939 s on 16 vCPUs (Intel Xeon).", "relaxations with a learned potential, and not DFT (77 atoms): 24 s on one shared H100.", "rev-vdW-DF2 relaxation of a slab, 6 runs (64 to 77 atoms): 78 to 685 s each on 16 vCPUs (AMD EPYC, Intel Xeon).", "rev-vdW-DF2 single point on a slab, with a search for lower electronic states, 2 runs (64 atoms): 122 to 322 s each on 16 vCPUs (AMD EPYC, Intel Xeon).", "r²SCAN+rVV10 single point on a slab, with a search for lower electronic states (64 atoms): 151 s on 16 vCPUs (AMD EPYC).", "optB88-vdW single point on a slab, with a search for lower electronic states (64 atoms): 45 s on 16 vCPUs (AMD EPYC).", "RPBE single point on a slab, with a search for lower electronic states (64 atoms): 29 s on 16 vCPUs (AMD EPYC)."]}